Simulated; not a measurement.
{"formula": "YMg", "space_group": "Pm-3m", "property": "surface energy and work function", "of": {"face": "(1 0 0)", "terminations": ["Mg, with Y at 1.91 Å beneath it as cut", "Y, with Mg at 1.91 Å beneath it as cut"]}, "method": {"name": "r²SCAN on a slab", "program": "dft", "known_error": "In our r²SCAN tests, work functions were 0.2 eV too low on average and up to 0.7 (37 faces of 16 crystals), and five elements' mean surface energies within 21% of measurement; compounds' are untested."}, "notes": ["The surface stress is rough: in our test on one face of a metal, it went from 0.8 to 1.9 N/m with the mesh and the thickness.", "The cut breaks 27.5 Y–Mg (3.30 Å) and 6.9 Y–Y (3.82 Å) bonds per nm², for the two new faces together.", "The slab's two sides differ, so its energy and stress are their means, and any pair of numbers is in the order of the terminations.", "The slab is bare and stoichiometric. A learned potential (PET-OMat) chose its cut and starting positions, from which r²SCAN relaxed it, with its middle held. A reconstruction may have been missed, and no other thickness was tried."], "structure": {"cell": {"a": 3.815}, "sites": [["Y", "1a", 0, 0, 0], ["Mg", "1b", 0.5, 0.5, 0.5]], "relaxed_in": "r²SCAN", "starting_structure": "a measured one from the Crystallography Open Database", "slab": {"atoms": 8, "thickness_A": 15.3, "surface_cell": {"a": 3.81, "b": 3.81, "gamma": 90.0}}}, "values": {"mean_surface_energy_J_per_m2": 1.03, "work_function_eV": [3.52, 2.94], "mean_tensile_surface_stress_averaged_over_directions_N_per_m": 1.4, "outer_atoms_move_out_from_slab_middle_A": [{"Mg": 0.07}, {"Y": -0.14}]}, "ground_state": {"method": "r²SCAN", "program": "dft", "energy_above_hull_meV_per_atom": 0, "magnetic_order": "none"}, "run_times": {"this_property": ["The learned potential PET-OMat, first guess at the structure, which DFT may not use (2 atoms): 11 s on 4 vCPUs (AMD EPYC).", "The learned potential PET-OMat, screening and relaxations of candidate slabs, 3 runs (at most 112 atoms): from 18 s (1 face) to 38 s (8 faces) on 16 vCPUs, summing to 76 s.", "r²SCAN relaxation in a fixed cell, 3 runs (cell with vacuum, 4 steps): from 15 s (12 atoms, 70 k-points) to 32 s (28 atoms, 28 k-points) on 16 vCPUs (AMD EPYC), summing to 64 s.", "r²SCAN relaxation in a fixed cell (8 atoms, 100 k-points, cell with vacuum, 3 steps): 25 s on 4 vCPUs (Intel Xeon Platinum 8488C).", "r²SCAN single point, 3 runs (cell with vacuum): from 14 s (12 atoms, 165 k-points) to 34 s (28 atoms, 66 k-points) on 16 vCPUs (AMD EPYC), summing to 62 s.", "r²SCAN single point, 5 runs: from 6 s (2 atoms, 3,825 k-points) to 45 s (4 atoms, 1,980 k-points) on 4 vCPUs, summing to 1.7 min.", "Together these used 63 vCPU-minutes.", "These runs were for 4 cuts of its faces together."]}}